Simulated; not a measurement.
{"title": "On bare CuO(111), SO₂Cl₂ hands one Cl to one Cu atom, while the rest of it bonds to an O atom", "sort": "barrier of a ligand's transfer to an oxide", "process": "A model of a step in thermal atomic layer etching. Materials and reagents are varied systematically, so this pair needn't be a known or workable etch.", "equation": "O* + SO₂Cl₂ → O–SO₂Cl* + Cl*", "notation": "A star marks what is bound to the surface. Each gas is the one written molecule, though some would condense or form dimers, as those of Al and Ga do strongly.", "surface": "bare CuO(111). The reacting atom is one of the top Cu atoms, chosen for its low coordination. It starts with 3 O as neighbours. Only paths that hand the ligand to that atom were searched.", "series": [{"series": "On oxides, SO₂Cl₂ hands one Cl to a metal atom, while the rest of it bonds to an O atom", "what_changes": "the surface", "here": "bare CuO(111)"}, {"series": "On bare CuO(111), a reagent hands one Cl to one Cu atom, while the rest of it bonds to an O atom", "what_changes": "the reagent", "here": "SO₂Cl₂"}], "method": {"slab": "The slab was cut from the crystal, at r²SCAN+rVV10's lattice, as a stoichiometric and nonpolar one whose ending the learned potential PET-MAD chose. Both its sides were relaxed in r²SCAN+rVV10 before its lowest atoms were held. Its ions start in high spin, in an antiferromagnetic order. The searches for lower electronic states keep that order, and no Hubbard U is used. For this record DFT relaxed all but the 32 held atoms of the slab's 128 (Cu₆₄O₆₄), in a periodic cell of 11.49 by 12.90 Å at 111° (1.39 nm²) that is 25 Å high.", "dft": "Plane-wave PAW DFT, with a cutoff of 540 eV (around which the plane waves fade out), a 2×2 mesh of k-points shifted from Γ by 0.5 and 0.5 of a step, Gaussian smearing of 0.02 eV and a dipole correction. Each gas is one molecule in a box, at the same cutoff. Structures were converged on r²SCAN+rVV10's own forces, to 0.03 eV/Å unless a doubt says otherwise, by our optimiser, in which a learned potential only chooses the next point. Each energy is then a single point with a search for lower electronic states, magnetic ones included. The values in HSE06-D3(BJ), rev-vdW-DF2 and RPBE are such single points on r²SCAN+rVV10's structures, and not those methods' own minima or saddles. RPBE has no dispersion term, so can put a state that dispersion binds, as it does a large adsorbed molecule, far too high.", "search": "Paths were searched with the potential PET-MAD (PET-MAD-S 1.6, learned from r²SCAN without spin), with D3(BJ) added. From 16 choices of reacting atoms it relaxed 206 poses with the bonds half made, tried to climb from 31 of them to saddles, and drove the bonds from 20 other starts, and found 7 paths, repeats included. The choices were of these sorts: S goes to a bridging O of the same Cu atom; S goes to a bridging O that isn't bonded to that Cu atom. 2 of the lowest paths were then tried in DFT. The record gives one that runs downhill from the gas if there is one, and otherwise the lowest, preferring those without side reactions. Each saddle has a negative curvature in DFT, and was followed down on both sides. A lower path, or another reaction altogether, may exist. Any barrier between the gas and the path's start wasn't searched for in DFT.", "zero_point_terms": "They are harmonic, from the vibrations of 13 atoms at and around the reacting bonds, with all the others held."}, "known_errors": ["This sort of step hasn't been checked against measurements on surfaces.", "A search with twice the effort and another seed led DFT to a highest saddle or a product over 0.1 eV lower in 8 of 28 repeated cases (by up to 1.19 eV), and to another sort of outcome in 3. On bare oxides alone, it found a lower one in 4 of 7. A finer k-mesh changed 14 cases' energies by 0.003 eV on average (0.4% of their mean size), and by at most 0.01.", "Molecules and crystals passed our check of the changes between like cases, against measured or tabulated enthalpies, which include the vibrations that these energies lack. r²SCAN+rVV10's mean errors, with their shares of the enthalpies' mean size, were 0.17 eV (5%) for 19 sublimations of halides, 0.10 eV (9%) for 13 gaseous dimers and adducts, 0.31 eV (33%) for 9 gas reactions that each exchange two to four F for Cl (half of it from InF₃ alone) and 0.33 eV (35%) for 4 reactions that form gaseous acetylacetonates. In the first two groups its values mostly lie above the enthalpies. On r²SCAN+rVV10's structures the four shares were 4, 8, 50 and 52% in HSE06-D3(BJ); 11, 10, 39 and 46% in rev-vdW-DF2; 43, 42, 41 and 53% in RPBE; 4, 5, 35 and 24% in ωB97M-V.", "Energies are electronic ones, extrapolated to no smearing, with no zero-point, thermal or entropy terms and no spin–orbit coupling. They hold for this slab and coverage, and the slab's size wasn't varied for this case.", "Products in which the halogen has also taken the site of one of the surface's O weren't sought, so the series leave out the few that turned up. "], "doubts": ["r²SCAN+rVV10 makes CuO's cell 10% shorter along a and 14% longer along b than measured (Crystallography Open Database, 7212242), and the slab has that lattice.", "Some of these results are doubtful; see the notes after them."], "reacting_bonds": {"site_and_mechanism": "S goes to a bridging O that isn't bonded to that Cu atom", "bonds_to_form": ["Cl132–Cu60", "S129–O119"], "bonds_to_break": ["S129–Cl132"]}, "outcome": "Two saddles were found on the path.", "values": [{"quantity": "barrier, with further reactions"}, {"quantity": "saddle's energy from the gas", "definition": "The energy of saddle 1 less that of the reactants apart. It's negative where the saddle lies below the gas's level. Each method takes its own largest such value, among the sound states that it calculated, so in HSE06-D3(BJ) it's from the reactants apart to saddle 2.", "eV": {"r²SCAN+rVV10": -0.66, "rev-vdW-DF2": -0.41, "RPBE": 0.42}, "zero_point_term_to_add_eV": {"r²SCAN+rVV10": -0.02}}, {"quantity": "reverse barrier, with further reactions"}, {"quantity": "adsorption energy", "definition": "The energy of the path's start less that of the reactants apart. It's negative where the gas binds, before it reacts. Only places near the reacting sites were searched.", "eV": {"r²SCAN+rVV10": -0.71, "HSE06-D3(BJ)": -0.74, "rev-vdW-DF2": -0.35, "RPBE": 0.47}, "agreement": "The slab's 3 methods with dispersion agree on the sign, and span 0.39 eV, or 55% of r²SCAN+rVV10's value. RPBE, without dispersion, has the opposite sign to r²SCAN+rVV10.", "zero_point_term_to_add_eV": {"r²SCAN+rVV10": 0.01}}, {"quantity": "reaction energy", "definition": "The energy of the path's end less that of the reactants apart. It's negative where the step releases energy. The product is the minimum in which this path ends, and may not be the lowest.", "eV": {"r²SCAN+rVV10": -2.25, "HSE06-D3(BJ)": -2.38, "rev-vdW-DF2": -1.63, "RPBE": -0.75}, "agreement": "The slab's 3 methods with dispersion agree on the sign, and span 0.75 eV, or 33% of r²SCAN+rVV10's value. RPBE, without dispersion, has the same sign as r²SCAN+rVV10.", "zero_point_term_to_add_eV": {"r²SCAN+rVV10": 0.03}}, {"quantity": "reaction energy to the lowest product found", "definition": "The same equation's energy, to the lowest product of a separate search over sites and conformers, which a learned potential proposed and DFT relaxed. No path to that product was calculated. This case's series take this value. Its route or site: S goes to a bridging O that isn't bonded to that Cu atom. In it Cu60 is bonded to O120, O100, O112 and Cl133; O118 is bonded to S129 and Cu58; S129 is bonded to O130, O131, O118 and Cl132; Cl133 is bonded to Cu60 and Cu45. r²SCAN+rVV10 chose that product, and in HSE06-D3(BJ) the path's own is lower.", "eV": {"r²SCAN+rVV10": -2.75, "HSE06-D3(BJ)": -2.09, "rev-vdW-DF2": -2.34, "RPBE": -1.47}, "agreement": "The slab's 3 methods with dispersion agree on the sign, and span 0.66 eV, or 24% of r²SCAN+rVV10's value. RPBE, without dispersion, has the same sign as r²SCAN+rVV10."}], "rate_constants": {"about": "log₁₀ of rates in s⁻¹ over one saddle at one site, by harmonic transition-state theory. Each takes its method's energies, and r²SCAN+rVV10's quantum vibrations of the atoms that the zero-point terms cover, with those under 50 cm⁻¹ raised to that. The spread is that of the methods with dispersion. It isn't the whole error, since tunnelling, other paths, anharmonic motion and the other atoms' entropy are left out. None is given where a barrier is too low for the theory, or from a molecule that the method binds by under 3kT. They haven't been checked against measurements, and aren't rates of growth or etching.", "tables": [{"of": "From the gas over saddle 1. It's for a free site and an ideal gas at 1 Torr, and holds while adsorbed molecules mostly desorb again. None is given where they would mostly fill the site.", "rates": [{"celsius": 350, "log10_per_second": {"r²SCAN+rVV10": null, "HSE06-D3(BJ)": null, "rev-vdW-DF2": 4.4, "RPBE": -2.3}}]}]}, "notes": ["Where two minima follow each other on the path, the saddle between them wasn't located. They can differ in conformation or in bonding.", "HSE06-D3(BJ)'s values are less sure, since the program warned of the path's end (changed order, unconfirmed state).", "rev-vdW-DF2's values are less sure, since the program warned of the surface before the step, the path's start, saddle 1, intermediate 2, saddle 2 and the path's end (changed order, unconfirmed state, lower energy magnetic state).", "In rev-vdW-DF2 the atoms' moments differ much from r²SCAN+rVV10's in the surface before the step, the path's start, saddle 1, intermediate 2, saddle 2 and the path's end.", "RPBE's values are less sure, since the program warned of the surface before the step, the path's start, saddle 1, intermediate 2, saddle 2 and the path's end (changed order, lower energy magnetic state, unconfirmed state, unfinished search).", "In RPBE the atoms' moments differ much from r²SCAN+rVV10's in the surface before the step, the path's start, saddle 1, intermediate 2, saddle 2 and the path's end.", "In 2 of the slabs the program warned of a lower magnetic state than the order that is kept."], "states": {"about": "All of these are r²SCAN+rVV10's, unless a key names another method. An atom's number is its place in the cell, and a bonded neighbour is any atom within about 1.3 times the sum of the covalent radii, which at a saddle can be a mere contact. Energies count from the surface before the step, with any arriving gas far away. An imaginary wavenumber is from DFT's curvature along a direction that the optimiser's model gave, so its size is a lower limit. Stiff vibrations are the harmonic ones above 1300 cm⁻¹, of the atoms around the reacting bonds alone. Atoms' moments are Hirshfeld's. A slab's gap and edges are those of the whole thin slab at its k-points, surface states and underside included, so they aren't the material's own. Those points omit Γ, so they can overstate even the slab's gap, and serve only to compare states. Where a molecule has no bound empty level, its LUMO is a state of its box. The dipole is the whole cell's, and is positive where its positive end is on top. A bond is called parted once it's over a fifth longer than at first, so its atoms can still be bonded neighbours.", "in_order": [{"state": "the surface before the step", "is": "a minimum", "bonded_neighbours_Å": {"Cu60": "O120 1.81, O112 1.90, O100 1.93", "O119": "Cu62 1.81, Cu63 1.89, Cu47 1.92"}, "bader_charges_e": {"Cu60": 0.99, "O119": -1.06}, "moments_muB": {"cell": 0.0, "Cu60": 0.51}, "gap_eV": {"r²SCAN+rVV10": 0.4, "HSE06-D3(BJ)": 2.13}, "band_edges_from_the_vacuum_eV": {"r²SCAN+rVV10": {"highest_filled": -5.4, "lowest_empty": -5.01}, "HSE06-D3(BJ)": {"highest_filled": -6.23, "lowest_empty": -4.11}}, "dipole_e_Å": 0.01}, {"state": "the arriving gas", "is": "a molecule of SO₂Cl₂", "lengths_Å": {"S129–Cl132": 2.03}, "stiff_vibrations_per_cm": [1442], "bonded_neighbours_Å": {"S129": "O131 1.42, O130 1.42, Cl133 2.03, Cl132 2.03", "Cl132": "S129 2.03"}, "bader_charges_e": {"S129": 2.97, "Cl132": -0.21}, "homo_lumo_gap_eV": {"r²SCAN+rVV10": 4.77, "HSE06-D3(BJ)": 5.97}}, {"state": "the path's start", "is": "a minimum", "energy_eV": -0.71, "lengths_Å": {"Cl132–Cu60": 2.8, "S129–O119": 3.77, "S129–Cl132": 2.03}, "stiff_vibrations_per_cm": [1398], "bonded_neighbours_Å": {"Cu60": "O120 1.84, O112 1.90, O100 1.93", "O119": "Cu62 1.84, Cu63 1.88, Cu47 1.91", "S129": "O131 1.42, O130 1.44, Cl133 2.02, Cl132 2.03", "Cl132": "S129 2.03"}, "bader_charges_e": {"Cu60": 1.01, "O119": -1.08, "S129": 2.9, "Cl132": -0.17, "sum over the atoms from the gas": -0.03}, "moments_muB": {"cell": 0.0, "Cu60": 0.51}, "gap_eV": {"r²SCAN+rVV10": 0.39, "HSE06-D3(BJ)": 2.09}, "dipole_e_Å": 0.16}, {"state": "saddle 1", "is": "a saddle", "energy_eV": -0.66, "lengths_Å": {"Cl132–Cu60": 2.47, "S129–O119": 3.75, "S129–Cl132": 2.12}, "angles_deg": {"S129–Cl132–Cu60": 127, "Cl132–S129–O119": 64}, "imaginary_wavenumber_per_cm": 110, "stiff_vibrations_per_cm": [1380], "bonded_neighbours_Å": {"Cu60": "O120 1.84, O112 1.92, O100 1.94, Cl132 2.47", "O119": "Cu62 1.85, Cu63 1.88, Cu47 1.90", "S129": "O131 1.42, O130 1.44, Cl133 2.03, Cl132 2.12", "Cl132": "S129 2.12, Cu60 2.47"}, "bader_charges_e": {"Cu60": 1.01, "O119": -1.07, "S129": 2.82, "Cl132": -0.22, "sum over the atoms from the gas": -0.14}, "moments_muB": {"cell": 0.0, "Cu60": 0.42}, "gap_eV": {"r²SCAN+rVV10": 0.22, "HSE06-D3(BJ)": 1.15}, "dipole_e_Å": 0.1, "other_bonds_since_the_reactants": "Cu62–O130 formed"}, {"state": "intermediate 1", "is": "a minimum", "energy_eV": -3.01, "lengths_Å": {"Cl132–Cu60": 2.31, "S129–O119": 5.7, "S129–Cl132": 5.8}, "other_bonds_since_the_reactants": "Cu36–O130, Cu45–O131 and Cu62–Cl132 formed"}, {"state": "intermediate 2", "is": "a minimum", "energy_eV": -3.22, "lengths_Å": {"Cl132–Cu60": 2.32, "S129–O119": 5.12, "S129–Cl132": 5.27}, "bonded_neighbours_Å": {"Cu60": "O120 1.88, O100 1.97, O112 1.97, Cl132 2.32", "O119": "Cu63 1.83, Cu62 1.88, Cu47 1.89", "S129": "O131 1.44, O130 1.48", "Cl132": "Cu62 2.26, Cu60 2.32"}, "bader_charges_e": {"Cu60": 1.07, "O119": -1.0, "S129": 2.39, "Cl132": -0.52, "sum over the atoms from the gas": -1.14}, "moments_muB": {"cell": -2.0, "Cu60": 0.52}, "gap_eV": {"r²SCAN+rVV10": 0.23, "HSE06-D3(BJ)": 0.78}, "dipole_e_Å": -0.29, "other_bonds_since_the_reactants": "Cu36–O130, Cu45–Cl133 and Cu62–Cl132 formed, and S129–Cl133 parted"}, {"state": "saddle 2", "is": "a saddle", "energy_eV": -1.06, "lengths_Å": {"Cl132–Cu60": 2.26, "S129–O119": 1.89, "S129–Cl132": 3.28}, "angles_deg": {"S129–Cl132–Cu60": 112, "Cl132–S129–O119": 68}, "imaginary_wavenumber_per_cm": 387, "bonded_neighbours_Å": {"Cu60": "O120 1.88, O112 1.95, O100 1.96, Cl132 2.26", "O119": "S129 1.89, Cu63 1.98, Cu62 2.01, Cu47 2.10", "S129": "O131 1.44, O130 1.49, O119 1.89, Cl133 2.20", "Cl132": "Cu60 2.26, Cu62 2.34"}, "bader_charges_e": {"Cu60": 1.05, "O119": -0.98, "S129": 2.68, "Cl132": -0.53, "sum over the atoms from the gas": -0.71}, "moments_muB": {"cell": 0.0, "Cu60": 0.51}, "gap_eV": {"r²SCAN+rVV10": 0.1, "HSE06-D3(BJ)": 0.35}, "dipole_e_Å": -0.56, "other_bonds_since_the_reactants": "Cu36–O130 and Cu62–Cl132 formed"}, {"state": "the path's end", "is": "a minimum", "energy_eV": -2.25, "lengths_Å": {"Cl132–Cu60": 2.26, "S129–O119": 1.51, "S129–Cl132": 3.7}, "stiff_vibrations_per_cm": [1325], "bonded_neighbours_Å": {"Cu60": "O120 1.90, O100 1.95, O112 1.96, Cl132 2.26", "O119": "S129 1.51, Cu63 2.14, Cu62 2.21", "S129": "O131 1.42, O130 1.48, O119 1.51, Cl133 2.03", "Cl132": "Cu60 2.26, Cu62 2.28"}, "bader_charges_e": {"Cu60": 1.05, "O119": -1.35, "S129": 3.49, "Cl132": -0.54, "sum over the atoms from the gas": 0.05}, "moments_muB": {"cell": 0.0, "Cu60": 0.51}, "gap_eV": {"r²SCAN+rVV10": 0.33, "HSE06-D3(BJ)": 1.68}, "dipole_e_Å": -0.29, "other_bonds_since_the_reactants": "Cu36–O130 and Cu62–Cl132 formed, and Cu47–O119 and Cu62–O119 parted"}]}, "structures": {"about": "Positions in Å of the reacting groups and the atoms that hold them, with the vacuum along +z. The minima and saddles are r²SCAN+rVV10's. The slab is periodic in its plane, so two bonded atoms may be printed a cell apart.", "the path's start": "Cu36 4.94 9.63 13.60; Cu47 0.32 6.69 13.68; Cu60 -0.81 9.64 13.61; Cu62 2.11 9.64 13.63; Cu63 3.22 6.71 13.70; O100 -0.85 9.41 11.69; O112 -0.49 11.48 13.26; O119 1.77 7.87 14.03; O120 -1.11 7.89 14.09; S129 1.54 10.38 16.84; O130 2.48 10.20 15.77; O131 1.89 10.08 18.18; Cl132 -0.11 9.32 16.30; Cl133 0.86 12.28 16.73", "saddle 1": "Cu36 4.95 9.63 13.60; Cu47 0.32 6.69 13.67; Cu60 -0.79 9.64 13.64; Cu62 2.14 9.63 13.64; Cu63 3.22 6.70 13.70; O100 -0.85 9.41 11.71; O112 -0.50 11.49 13.24; O119 1.78 7.86 14.03; O120 -1.10 7.87 14.06; S129 1.74 10.39 16.80; O130 2.68 10.09 15.74; O131 1.92 9.84 18.09; Cl132 -0.15 9.85 16.02; Cl133 1.60 12.41 16.91", "saddle 2": "Cu36 4.82 9.62 13.64; Cu47 0.44 6.66 13.79; Cu60 -0.74 9.71 13.63; Cu62 1.88 9.75 13.77; Cu63 3.37 6.60 13.68; O100 -0.88 9.43 11.70; O112 -0.63 11.59 13.11; O119 2.04 7.87 14.43; O120 -0.96 7.88 14.00; S129 2.99 8.33 15.99; O130 3.71 9.52 15.45; O131 3.74 7.13 16.24; Cl132 0.40 10.28 15.50; Cl133 2.34 8.97 18.00", "the path's end": "Cu36 4.86 9.67 13.57; Cu47 0.32 6.61 13.68; Cu60 -0.71 9.70 13.63; Cu62 1.87 9.79 13.88; Cu63 3.35 6.58 13.73; O100 -0.85 9.42 11.71; O112 -0.56 11.58 13.12; O119 2.48 8.02 15.05; O120 -0.98 7.86 14.00; S129 3.57 8.45 16.00; O130 4.18 9.71 15.51; O131 4.43 7.39 16.41; Cl132 0.37 10.25 15.54; Cl133 2.60 9.04 17.68"}, "notes_on_the_results": {"doubts": ["The single point of the lowest product has a force of 0.33 eV/Å, where the run that made its structure had 0.03.", "The program warned of the electronic state or energy of the lowest product (changed order, unconfirmed state).", "The program warned of the lowest product in rev-vdW-DF2 (changed order, unconfirmed state).", "The program warned of the lowest product in RPBE (changed order, lower energy magnetic state, unconfirmed state).", "By intermediate 2, Cu45–Cl133 formed, and S129–Cl133 parted too. The equation doesn't show that, and the energies include it.", "Another proposed path, which might be lower, came to nothing in DFT. It reacted in another way first.", "The total spin changes between intermediate 1 and intermediate 2. The crossing between the spin states wasn't calculated, and may lie higher or slow the step.", "The total spin changes between intermediate 2 and saddle 2. The crossing between the spin states wasn't calculated, and may lie higher or slow the step.", "In the lowest product the slab's own bonds Cu57–O118 and Cu64–O118 have also parted, and its energy includes that rebuilding.", "The program warned of the electronic state or energy of intermediate 2 (changed order, unconfirmed state)."]}, "run_times": ["search for a molecule's low forms with the learned potential OrbMol-v2 (5 atoms): 14 s on 8 vCPUs (AMD EPYC).", "search for the step's paths with the learned potential PET-MAD and D3(BJ) (133 atoms): 9,620 s on 16 vCPUs (AMD EPYC).", "r²SCAN+rVV10 relaxation, with the learned potential PET-MAD choosing the steps, 10 runs (128 to 133 atoms): 307 to 4,331 s each on 16 vCPUs (AMD EPYC, AMD EPYC 9755, Intel Xeon 6975P-C).", "r²SCAN+rVV10 single point, with a search for lower electronic states, 16 runs (128 to 133 atoms): 754 to 7,298 s each on 16 vCPUs (AMD EPYC, AMD EPYC 9755, Intel Xeon, Intel Xeon 6975P-C).", "r²SCAN+rVV10 relaxation of a molecule in the DFT code, with the learned potential PET-MAD choosing the steps (5 atoms): 28 s on 8 vCPUs (AMD EPYC).", "r²SCAN+rVV10 single point of a molecule in the DFT code, with a search for lower electronic states (5 atoms): 22 s on 8 vCPUs (AMD EPYC).", "r²SCAN+rVV10 search for saddles and their ends in the DFT code, with the learned potential PET-MAD choosing the steps (133 atoms): 37,675 s on 16 vCPUs (AMD EPYC).", "search for the lowest product with the learned potential PET-MAD and D3(BJ) (133 atoms): 638 s on 16 vCPUs (AMD EPYC 9755).", "rev-vdW-DF2 single point, with a search for lower electronic states, 2 runs (128 to 133 atoms): 7,683 to 7,993 s each on 16 vCPUs (AMD EPYC 9755, Intel Xeon 6975P-C).", "RPBE single point, with a search for lower electronic states, 2 runs (128 to 133 atoms): 4,656 to 8,090 s each on 16 vCPUs (AMD EPYC 9755, Intel Xeon 6975P-C).", "HSE06-D3(BJ) single point, with a search for lower electronic states, 2 runs (128 to 133 atoms): 41 to 61 s each on one H100.", "rev-vdW-DF2 single point of a molecule in the DFT code, with a search for lower electronic states (5 atoms): 23 s on 8 vCPUs (AMD EPYC).", "RPBE single point of a molecule in the DFT code, with a search for lower electronic states (5 atoms): 12 s on 8 vCPUs (AMD EPYC).", "HSE06-D3(BJ) single point of a molecule in the DFT code, with a search for lower electronic states (5 atoms): 20 s on 8 vCPUs (AMD EPYC).", "rev-vdW-DF2 single points on 5 structures in the DFT code, with a search for lower electronic states (133 atoms): 49,749 s on 16 vCPUs (AMD EPYC 9755).", "RPBE single points on 5 structures in the DFT code, with a search for lower electronic states (133 atoms): 49,436 s on 16 vCPUs (AMD EPYC 9755).", "HSE06-D3(BJ) single points on 5 structures in the DFT code, with a search for lower electronic states (133 atoms): 476 s on one H100.", "r²SCAN+rVV10 force constants by finite differences in the DFT code, 6 runs (128 to 133 atoms): 9,401 to 29,721 s each on 16 vCPUs (AMD EPYC 9755, Intel Xeon).", "r²SCAN+rVV10 force constants by finite differences in the DFT code (5 atoms): 74 s on 8 vCPUs (AMD EPYC)."]}